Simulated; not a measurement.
{"film": "amorphous Ga₂O₃", "defect": "one added H", "series": "Added H atoms in amorphous Ga₂O₃, from site to site", "method": "Plane-wave PAW DFT in our DFT code, at the one k-point (¼, ¼, ¼) and at the film's own fixed lattice. r²SCAN found the structures, with the middle of a smooth cutoff at 330 eV in the searches and then at 540 eV. HSE06, DD-PBE0 and HISS are single points at those structures, at 510 eV. DD-PBE0 has 1/ε∞ = 0.307 of exact exchange, by the film's calculated ε∞, and HISS is a double range-separated hybrid. An even number of electrons was relaxed without spin, and then tested for a lower magnetic state in r²SCAN, but in the hybrids only at saddles with a narrow gap. \"HSE06, relaxed\" is no single point, but has each structure converged again in HSE06. At each charge DFT relaxed starting structures about the site, and for a full shell that stayed there a learned potential proposed more. The lowest form at the site was taken, which needn't be the lowest in the cell. Where hops were searched, it then settled, step by step, into any lower minimum that it reaches with its electrons kept, either over less than 0.2 eV or, if that minimum is no hop away, by a way no higher than its lowest hop. Values are for the settled form unless they say otherwise. H was searched throughout one sphere, of radius 3.5 Å about an O, so its forms lie at different places. At +1 it's a hydroxyl. At −1 it was searched as H⁻ on metal, and separately as a hydroxyl beside two electrons that metals trap within 4.2 Å of the H, and a level takes the lower of those in each method unless it says otherwise. That second search mostly began by drawing two metals together as the O between them made way. It had no learned potential, hops or settling, so how fast its form arises is unknown, and charge 0 wasn't started from it. A hop moves an O or H by over 1.5 Å to another site, or changes what an H is bonded to. It keeps any trapped electrons at every minimum and saddle on its way, and in r²SCAN has a barrier back of at least 0.15 eV. Its barrier is r²SCAN's highest saddle over the start, with no zero-point energy or correction for images. Where it has several, those within 0.1 eV of that one were tested too, and some lower ones, as where its prefactor is large. Its rate adds the waiting time over any of them that lengthens the wait by a quarter or more in some method. An untested one may still be the slowest. A rate is along that one way, and counts no time in any minimum but the start. A hop's end may fall further. A single hop may be undone, so these aren't the activation energies of diffusion. Climbing-image nudged elastic bands (NEBs) ran towards the likeliest neighbouring minima. A saddle was sought at each hump, and any that converged was relaxed down both sides, until saddles, or NEBs with no hump, joined the two ends, or a few rounds had run. The lowest hops found are given, with each sort of end in turn. Rates are from harmonic transition-state theory with quantum modes and no thermal expansion, times Skodje and Truhlar's tunnelling factor for a parabolic barrier. A prefactor is one saddle's rate divided by exp(−barrier/kT), so it includes the zero-point energy, which the barrier leaves out. Every method's rate has r²SCAN's prefactor, in which any other mode within 15 cm⁻¹ of zero counts as 15. The modes are the whole cell's, at the lower cutoff. Structures and charges are r²SCAN's. In, Ga and Zn count as bonded to O within 2.65, 2.35 and 2.5 Å, and to H within 2.45, 2.2 and 2.25. A bond to O is broken or made if it passes that by 0.15 Å on both sides. Coordinates are in Å from the O, the vacant site, the H or the middle of two H.", "film's_making": "The film is modelled by 8 cubic, periodic and stoichiometric cells of 180 atoms, with no surface and no hydrogen of their own. A learned potential cooled each from a melt, at 10 K/ps from 1,900 to 700 K, at no pressure. r²SCAN relaxed the cells to zero pressure, though a cube keeps a shear stress of about 1 GPa, and aged them: it put a vacancy (neutral, and +2) or a proton at each O, or a hydride beside each metal atom, relaxed, undid that and relaxed again, and kept any form that was over 0.04 eV lower with no O–O or metal–metal bond. A wider search can still find lower ones. A sputtered or ALD film isn't made so, and its structure may differ.", "known_errors": "At 34 sites r²SCAN's search was repeated with twice the effort and another seed. Of their 50 lowest barriers, 37 stayed within 0.05 eV. The rest moved by a median of 24%, and three several-fold, mostly as the defect began in another form. At the full cutoff and with opposite finite differences, 12 hops' r²SCAN prefactors moved by 0.08 of a decade (root mean square; 20%), but the harmonic approximation itself wasn't tested. Converged again in cells eight times as large, in r²SCAN at the lower cutoff, 61 barriers moved by 0.10 eV (root mean square; 12% of their mean), and most where the defect rearranges the film widely. Nine more had saddles whose filled level lay over r²SCAN's conduction edge or within 0.3 eV of it, and at least four of those ionised. Even with their electrons kept at the defect, the nine fell by 25% on average (17% in HSE06 at those structures), and two by over 75%. At the same structures, 31 r²SCAN barriers differed in VASP by 0.05 eV (root mean square; 6%). Against the RPA at the same structures, 36 barriers of defects with H were on average 12% lower in r²SCAN, and 7 to 8% in HSE06 and DD-PBE0, while HISS's scattered by 12%. For 24 of bare vacancies, the root mean square difference was 5% in HSE06 and DD-PBE0, 10% in r²SCAN and 14% in HISS. ", "lab_check": "We found no measurement of single hops in a film, or of H⁻'s, so only H⁺'s long-range diffusion was tested. For H⁺ in crystalline In₂O₃, HSE06's diffusivity at 450 °C was 6 times the measured one, within our bar of 30 times, but its activation energy was 44% (0.21 eV) too high, which misses our bar of 25%. In amorphous InGaZnO₄, HSE06's diffusivity (a geometric mean of eight cells) was off from four measured ones by a factor of 12 (from the logarithms' root mean square), within the bar of 30, being about 12 times too low at 100 °C and 19 times too high at 400. Its activation energy was 54% (0.44 eV) over the slope through those four, which misses the bar of 25%, and the other methods' were 46 to 68% over. The search was widened after the first comparison, in which HSE06 had a factor of 14 and 61%. The four are from one study, by way of a later paper's figure, of films rich in H whose ratio we took to be 1:1:1, and don't lie on one line: deuterium's slope up to 200 °C is 0.89 eV, and H's from 300 °C is 1.29. In crystalline ZnO, where we set no bar as measured slopes disagree, HSE06's diffusivity at 300 °C was about 85 times two measured ones, which traps may lower. Models of films' anneals and transistors' drift that were built on like calculations have missed their tests against measurements.", "cell": {"atoms": "Ga72 O108", "side_Å": 12.74, "film's_density_g/cm³": 5.26}, "site": "cell 3, site 144, an O that was chosen at random, apart from its cell's others", "charges": [{"charge": "+1", "start": {"hydrogen_is": "a hydroxyl", "hydrogen": [{"nearest_O_Å": 1.002, "next_O_Å": 1.64, "between_those_O_Å": 2.62, "nearest_O's_metals": "Ga at 1.87 Å (4 O), Ga at 1.95 Å (5 O)", "Bader_charge_e": 0.63}]}, "search": "56 relaxations at neighbouring places, 94 NEBs and 111 saddles", "hops": [{"hop": "the proton moves to another O", "saddles_on_the_way": 1, "H_moves_Å": [2.31], "film's_change": {"furthest_move": "Ga by 0.92 Å", "move_over_0.5_Å": "1 Ga and 2 O", "bonds_broken": "2 Ga–O", "bonds_made": "2 Ga–O"}, "saddle": {"its_unstable_mode_moves_most": "H", "hydrogen": [{"nearest_O_Å": 1.011, "next_O_Å": 1.56, "between_those_O_Å": 2.42, "nearest_O's_metals": "Ga at 1.86 Å (4 O), Ga at 1.91 Å (5 O)", "Bader_charge_e": 0.62}], "atoms_within_3.5_Å_of_the_moving_H_xyz": "H 0.00 0.00 0.00; O -0.76 -0.40 0.52; O 0.68 -0.14 -1.40; Ga -1.39 -1.06 -1.15; Ga 0.08 -1.59 1.69; Ga 2.03 1.08 -0.96; O 2.33 1.03 0.84; O 1.84 -1.68 1.25; O -1.75 0.50 -2.13; Ga -0.07 1.06 -2.71; O 0.82 2.44 -1.51; O 0.12 -0.53 3.22; O -3.08 -1.41 -0.46; O -0.95 -2.56 -2.15", "imaginary_wavenumber_cm⁻¹": 87}, "end": {"hydrogen_is": "a hydroxyl", "hydrogen": [{"nearest_O_Å": 1.015, "next_O_Å": 1.5, "between_those_O_Å": 2.47, "nearest_O's_metals": "Ga at 1.91 Å (5 O), Ga at 1.96 Å (5 O)", "Bader_charge_e": 0.63}]}, "end_over_the_start_eV": {"r²SCAN": 0.0, "HSE06": -0.06, "DD-PBE0": -0.1, "HISS": -0.15, "HSE06, relaxed": -0.06}, "barrier_eV": {"r²SCAN": 0.26, "HSE06": 0.24, "DD-PBE0": 0.22, "HISS": 0.23, "HSE06, relaxed": 0.24}, "barrier's_range_across_methods": {"eV": 0.04, "percent_of_their_mean": 17}, "zero-point_change_eV": -0.01, "rates": {"100 °C": {"prefactor_THz": 14.0, "log10_of_the_rate_per_second": {"r²SCAN": 9.6, "HSE06": 9.9, "DD-PBE0": 10.2, "HISS": 10.0, "HSE06, relaxed": 9.9}, "range_in_decades": 0.5, "H's_rate_over_D's": 1.1}, "250 °C": {"prefactor_THz": 14.0, "log10_of_the_rate_per_second": {"r²SCAN": 10.6, "HSE06": 10.9, "DD-PBE0": 11.0, "HISS": 10.9, "HSE06, relaxed": 10.8}, "range_in_decades": 0.4, "H's_rate_over_D's": 1.0}, "400 °C": {"prefactor_THz": 14.0, "log10_of_the_rate_per_second": {"r²SCAN": 11.2, "HSE06": 11.4, "DD-PBE0": 11.5, "HISS": 11.4, "HSE06, relaxed": 11.3}, "range_in_decades": 0.3, "H's_rate_over_D's": 1.0}}}, {"hop": "the proton moves to another O", "saddles_on_the_way": 4, "at_the_highest": "H turns on its O", "H_moves_Å": [2.91], "film's_change": {"furthest_move": "O by 0.61 Å", "move_over_0.5_Å": "2 O", "bonds_broken": "1 Ga–O", "bonds_made": "2 Ga–O"}, "saddle": {"its_unstable_mode_moves_most": "H", "hydrogen": [{"nearest_O_Å": 0.964, "next_O_Å": 2.15, "between_those_O_Å": 2.68, "nearest_O's_metals": "Ga at 1.85 Å (4 O), Ga at 2.10 Å (5 O)", "Bader_charge_e": 0.58}], "atoms_within_3.5_Å_of_the_moving_H_xyz": "H 0.00 0.00 0.00; O 0.35 -0.34 -0.83; O -0.67 -1.56 1.32; O -1.76 1.21 0.43; Ga 0.82 1.19 -1.77; Ga 0.22 -2.31 -0.14; O 0.88 1.03 1.93; Ga -0.27 2.20 1.04; Ga -1.93 -0.19 1.72; O 0.48 2.67 -0.65; O 2.00 -2.50 -0.68; Ga 2.68 1.39 1.58; O -0.97 -3.11 -1.22", "imaginary_wavenumber_cm⁻¹": 437}, "end": {"hydrogen_is": "a hydroxyl", "hydrogen": [{"nearest_O_Å": 0.986, "next_O_Å": 1.73, "between_those_O_Å": 2.68, "nearest_O's_metals": "Ga at 1.86 Å (4 O), Ga at 1.97 Å (4 O)", "Bader_charge_e": 0.61}]}, "end_over_the_start_eV": {"r²SCAN": 0.21, "HSE06": 0.21, "DD-PBE0": 0.21, "HISS": 0.26, "HSE06, relaxed": 0.21}, "barrier_eV": {"r²SCAN": 0.42, "HSE06": 0.43, "DD-PBE0": 0.43, "HISS": 0.48, "HSE06, relaxed": 0.43}, "barrier's_range_across_methods": {"eV": 0.06, "percent_of_their_mean": 13}, "zero-point_change_eV": -0.01, "rates": {"100 °C": {"prefactor_THz": 36.0, "log10_of_the_rate_per_second": {"r²SCAN": 7.9, "HSE06": 7.8, "DD-PBE0": 7.8, "HISS": 7.1, "HSE06, relaxed": 7.7}, "range_in_decades": 0.8, "H's_rate_over_D's": 1.2}, "250 °C": {"prefactor_THz": 42.0, "log10_of_the_rate_per_second": {"r²SCAN": 9.6, "HSE06": 9.5, "DD-PBE0": 9.5, "HISS": 9.0, "HSE06, relaxed": 9.4}, "range_in_decades": 0.6, "H's_rate_over_D's": 1.2}, "400 °C": {"prefactor_THz": 48.0, "log10_of_the_rate_per_second": {"r²SCAN": 10.5, "HSE06": 10.5, "DD-PBE0": 10.5, "HISS": 10.1, "HSE06, relaxed": 10.4}, "range_in_decades": 0.4, "H's_rate_over_D's": 1.2}}}, {"hop": "the proton moves to another O", "saddles_on_the_way": 1, "H_moves_Å": [1.6], "film's_change": {"furthest_move": "O by 1.10 Å", "move_over_0.5_Å": "2 O", "bonds_broken": "1 Ga–O"}, "saddle": {"its_unstable_mode_moves_most": "H", "hydrogen": [{"nearest_O_Å": 1.233, "next_O_Å": 1.24, "between_those_O_Å": 2.48, "nearest_O's_metals": "Ga at 1.83 Å (4 O), Ga at 1.90 Å (4 O)", "Bader_charge_e": 0.63}], "atoms_within_3.5_Å_of_the_moving_H_xyz": "H 0.00 0.00 0.00; O -0.45 1.15 0.03; O 0.48 -1.15 0.01; Ga 0.57 1.86 1.37; Ga 0.20 -2.05 -1.67; Ga -2.06 -1.72 0.47; Ga -2.30 1.59 0.09; O -0.20 -0.54 -2.75; O -2.92 -0.10 0.22; O 0.13 0.89 2.80; Ga 1.53 -2.39 0.96; Ga -0.17 -0.90 2.96; O -1.55 -2.46 -1.10; O -1.15 -2.13 1.98; O 2.20 1.03 -2.06; O 2.24 2.19 0.67; O 1.56 -1.53 2.61; O 2.11 -1.95 -1.90", "imaginary_wavenumber_cm⁻¹": 1016}, "end": {"hydrogen_is": "a hydroxyl", "hydrogen": [{"nearest_O_Å": 0.981, "next_O_Å": 2.05, "between_those_O_Å": 2.94, "nearest_O's_metals": "Ga at 1.86 Å (4 O), Ga at 1.97 Å (4 O)", "Bader_charge_e": 0.63}]}, "end_over_the_start_eV": {"r²SCAN": 0.55, "HSE06": 0.59, "DD-PBE0": 0.63, "HISS": 0.69, "HSE06, relaxed": 0.6}, "barrier_eV": {"r²SCAN": 0.78, "HSE06": 0.83, "DD-PBE0": 0.88, "HISS": 0.94, "HSE06, relaxed": 0.83}, "barrier's_range_across_methods": {"eV": 0.16, "percent_of_their_mean": 18}, "zero-point_change_eV": -0.16, "rates": {"100 °C": {"prefactor_THz": 1500.0, "log10_of_the_rate_per_second": {"r²SCAN": 4.6, "HSE06": 4.0, "DD-PBE0": 3.2, "HISS": 2.5, "HSE06, relaxed": 4.0}, "range_in_decades": 2.1, "H's_rate_over_D's": 4.1}, "250 °C": {"prefactor_THz": 400.0, "log10_of_the_rate_per_second": {"r²SCAN": 7.1, "HSE06": 6.6, "DD-PBE0": 6.1, "HISS": 5.5, "HSE06, relaxed": 6.6}, "range_in_decades": 1.5, "H's_rate_over_D's": 2.7}, "400 °C": {"prefactor_THz": 200.0, "log10_of_the_rate_per_second": {"r²SCAN": 8.4, "HSE06": 8.1, "DD-PBE0": 7.7, "HISS": 7.3, "HSE06, relaxed": 8.1}, "range_in_decades": 1.2, "H's_rate_over_D's": 2.2}}}], "notes": ["It also shifts to and from a neighbouring place, over less than 0.2 eV and with too low a barrier back to count as a hop."]}, {"charge": "−1", "start": {"hydrogen_is": "H on metal", "hydrogen": [{"nearest_O_Å": 2.272, "its_metals": "Ga at 1.57 Å (4 O)", "Bader_charge_e": -0.43}]}, "search": "22 relaxations at neighbouring places, 13 NEBs and 15 saddles", "ionising": "It can give electrons to the conduction band, as it becomes a hydroxyl. In r²SCAN the lowest such way found has its top 1.40 eV over the start. That is only an upper bound, and has no rate, since the band lies well over its true edge at this k-point.", "hops": [{"hop": "H moves among the metals", "saddles_on_the_way": 1, "H_moves_Å": [1.83], "film's_change": {"furthest_move": "O by 1.23 Å", "move_over_0.5_Å": "3 O and 1 Ga", "bonds_broken": "4 Ga–O", "bonds_made": "3 Ga–O"}, "saddle": {"its_unstable_mode_moves_most": "H", "hydrogen": [{"nearest_O_Å": 2.165, "its_metals": "Ga at 1.67 Å (4 O), Ga at 1.98 Å (4 O), Ga at 2.19 Å (4 O)", "Bader_charge_e": -0.48}], "atoms_within_3.5_Å_of_the_moving_H_xyz": "H 0.00 0.00 0.00; Ga 0.83 -0.44 1.37; Ga -0.87 -0.13 -1.77; O -1.38 1.44 -0.84; Ga -1.89 0.73 0.84; O 1.97 -1.07 -0.04; O -1.01 -0.45 2.01; O -1.89 -1.50 -1.22; O 0.82 -0.03 -2.58; O 0.90 2.42 0.94; Ga 2.40 -0.86 -1.83; Ga 0.82 2.93 -0.82; O 1.73 0.74 2.66; O -1.94 2.38 1.66", "imaginary_wavenumber_cm⁻¹": 100}, "end": {"hydrogen_is": "H on metal", "hydrogen": [{"nearest_O_Å": 2.216, "its_metals": "Ga at 1.60 Å (4 O), Ga at 1.92 Å (4 O)", "Bader_charge_e": -0.47}]}, "end_over_the_start_eV": {"r²SCAN": 0.2, "HSE06": 0.21, "DD-PBE0": 0.2, "HISS": 0.19, "HSE06, relaxed": 0.22}, "barrier_eV": {"r²SCAN": 0.41, "HSE06": 0.42, "DD-PBE0": 0.43, "HISS": 0.44, "HSE06, relaxed": 0.44}, "barrier's_range_across_methods": {"eV": 0.04, "percent_of_their_mean": 8}, "zero-point_change_eV": -0.02, "rates": {"100 °C": {"prefactor_THz": 2.5, "log10_of_the_rate_per_second": {"r²SCAN": 6.9, "HSE06": 6.7, "DD-PBE0": 6.6, "HISS": 6.4, "HSE06, relaxed": 6.5}, "range_in_decades": 0.5, "H's_rate_over_D's": 1.2}, "250 °C": {"prefactor_THz": 2.3, "log10_of_the_rate_per_second": {"r²SCAN": 8.4, "HSE06": 8.3, "DD-PBE0": 8.2, "HISS": 8.1, "HSE06, relaxed": 8.1}, "range_in_decades": 0.3, "H's_rate_over_D's": 1.1}, "400 °C": {"prefactor_THz": 2.2, "log10_of_the_rate_per_second": {"r²SCAN": 9.3, "HSE06": 9.2, "DD-PBE0": 9.1, "HISS": 9.0, "HSE06, relaxed": 9.0}, "range_in_decades": 0.3, "H's_rate_over_D's": 1.1}}}, {"hop": "from H on metal to a hydroxyl", "saddles_on_the_way": 1, "H_moves_Å": [2.27], "film's_change": {"furthest_move": "O by 1.17 Å", "move_over_0.5_Å": "1 O and 1 Ga", "bonds_broken": "3 Ga–O", "bonds_made": "3 Ga–O"}, "saddle": {"its_unstable_mode_moves_most": "H", "hydrogen": [{"nearest_O_Å": 1.41, "next_O_Å": 2.55, "between_those_O_Å": 3.0, "nearest_O's_metals": "Ga at 1.87 Å (4 O), Ga at 1.99 Å (6 O)", "its_metals": "Ga at 1.59 Å (3 O), Ga at 2.13 Å (4 O)", "Bader_charge_e": 0.02}], "atoms_within_3.5_Å_of_the_moving_H_xyz": "H 0.00 0.00 0.00; O -1.14 -0.76 -0.33; Ga 0.98 1.14 -0.53; Ga -0.19 -2.01 0.70; O -0.04 1.34 -2.17; O -1.83 1.38 1.45; O 1.67 -2.21 0.43; O -0.80 -1.49 2.36; O 0.47 2.86 0.22; Ga -1.89 0.91 -2.07; Ga -0.26 2.27 1.86; O 0.74 -2.06 -2.16; Ga -1.54 -2.14 -1.72; O 0.81 1.13 2.90; Ga -2.04 -0.09 2.59; O 2.53 1.52 -1.56; O -1.03 -3.28 -0.30", "imaginary_wavenumber_cm⁻¹": 958}, "end": {"hydrogen_is": "a hydroxyl", "hydrogen": [{"nearest_O_Å": 0.976, "next_O_Å": 2.38, "between_those_O_Å": 2.82, "nearest_O's_metals": "Ga at 1.95 Å (5 O), Ga at 2.07 Å (6 O)", "Bader_charge_e": 0.51}], "trapped_electrons": {"of_the_highest_filled_level": "Ga with 3 O has 37% (and gains 1.04 e)"}}, "end_over_the_start_eV": {"r²SCAN": 0.81, "HSE06": 0.78, "DD-PBE0": 0.8, "HISS": 0.87, "HSE06, relaxed": 0.79}, "barrier_eV": {"r²SCAN": 1.59, "HSE06": 1.67, "DD-PBE0": 1.72, "HISS": 1.8, "HSE06, relaxed": 1.67}, "barrier's_range_across_methods": {"eV": 0.21, "percent_of_their_mean": 12}, "zero-point_change_eV": -0.06, "rates": {"100 °C": {"prefactor_THz": 480.0, "log10_of_the_rate_per_second": {"r²SCAN": -6.8, "HSE06": -7.9, "DD-PBE0": -8.6, "HISS": -9.6, "HSE06, relaxed": -7.8}, "range_in_decades": 2.8, "H's_rate_over_D's": 2.5}, "250 °C": {"prefactor_THz": 270.0, "log10_of_the_rate_per_second": {"r²SCAN": -0.9, "HSE06": -1.7, "DD-PBE0": -2.2, "HISS": -2.9, "HSE06, relaxed": -1.6}, "range_in_decades": 2.0, "H's_rate_over_D's": 1.9}, "400 °C": {"prefactor_THz": 210.0, "log10_of_the_rate_per_second": {"r²SCAN": 2.4, "HSE06": 1.8, "DD-PBE0": 1.4, "HISS": 0.8, "HSE06, relaxed": 1.8}, "range_in_decades": 1.5, "H's_rate_over_D's": 1.6}}}]}], "note_on_the_runs": "A run of rough relaxations has up to four, with the time of all and the steps of the longest.", "run_times": ["rough r²SCAN relaxations of a search, in our DFT code, 23 runs (181 atoms): 144 to 746 s each on 8 vCPUs (AMD EPYC, Intel Xeon).", "rough r²SCAN bands, with their saddles and descents, in our DFT code, 107 runs (181 atoms): 78 to 2,194 s each on 8 vCPUs (AMD EPYC, Intel Xeon).", "r²SCAN saddle search and single point, in our DFT code, 5 runs (181 atoms): 210 to 602 s each on 8 vCPUs (AMD EPYC, Intel Xeon).", "single points in HSE06, DD-PBE0, HISS, with the search for lower states, in our DFT code, 10 runs (181 atoms): 35 to 53 s each on one H200.", "HSE06 saddle search and single point, in our DFT code, 5 runs (181 atoms): 24 to 33 s each on one H200.", "r²SCAN relaxation and single point, in our DFT code, 6 runs (181 atoms): 149 to 233 s each on 8 vCPUs (AMD EPYC, Intel Xeon).", "HSE06 relaxation and single point, in our DFT code, 5 runs (181 atoms): 18 to 24 s each on one H200.", "the whole cell's rough r²SCAN force constants, by finite differences, in our DFT code, 7 runs (181 atoms): 161 to 191 s each on one H200.", "the whole cell's rough r²SCAN force constants, by finite differences, in our DFT code, 2 runs (181 atoms): 175 to 186 s each on one H100.", "single points in r²SCAN, HSE06, DD-PBE0, HISS, with the search for lower states, in our DFT code, 3 runs (181 atoms): 39 to 51 s each on one H100."]}